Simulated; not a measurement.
{"formula": "KAlO2", "space_group": "Fd-3m", "property": "lattice thermal conductivity", "of": {"temperature_K": 300}, "method": {"name": "harmonic phonons by finite displacements in r²SCAN", "program": "Our DFT code for the forces and phonopy 4.13 for the interpolation, with our own scripts for the force constants and sums", "known_error": "In our tests of r²SCAN, 11 of 136 crystals with a measured structure had an imaginary mode, and in 7 crystals whose lowest mode was at 20i to 73i cm⁻¹, VASP's lay within 9 cm⁻¹ of it."}, "notes": ["The remaining notes are on the crystal's structure and ground state.", "A real form can lie above another if it is made at high pressure or temperature. DFT can also misrank two forms, as r²SCAN puts rutile above anatase, and hcp Co above bcc.", "The gap in r²SCAN is typically 20 to 30% too narrow, by our tests."], "caution": "Some of these results are doubtful; see the notes after them.", "structure": {"origin_choice": 2, "cell": {"a": 7.981}, "sites": [["K", "8a", 0.125, 0.125, 0.125], ["Al", "8b", 0.375, 0.375, 0.375], ["O", "16d", 0.5, 0.5, 0.5]], "relaxed_in": "r²SCAN", "starting_structure": "a calculated one from the Materials Project"}, "values": {"conductivity_W_per_m_K": null}, "ground_state": {"method": "r²SCAN", "program": "our DFT code", "energy_above_hull_meV_per_atom": 80, "magnetic_order": "none"}, "notes_on_the_results": {"notes": ["No conductivity was calculated, since the Boltzmann equation needs every phonon to be real.", "There are imaginary modes at 8 of the 8 wavevectors that were calculated. The lowest calculated mode is 178i cm⁻¹ at Γ. It has 100% of its kinetic energy on O. O moves furthest. So the crystal would distort at 0 K, unless zero-point motion prevents it. Heat can make such a structure stable, which harmonic phonons can't show.", "The remaining notes are on the crystal's structure and ground state.", "The crystal lies 80 meV per atom above another structure of this formula, a measured one (COD 2105200) in space group Pbca."]}, "run_times": {"this_property": ["Our DFT code, r²SCAN single point, 31 runs: from 9 s (8 atoms, 4×4×4 k-mesh) to 44 s (32 atoms, 16 k-points) on 4 vCPUs (Intel Xeon), summing to 13 min.", "Our DFT code, r²SCAN DFPT permittivity and Born charges with their ground state (8 atoms, 4×4×4 k-mesh, further k-points of its own for the field's response): 11 s on 4 vCPUs (Intel Xeon).", "phonopy, phonon spectrum and thermal properties from given force constants (8 atoms): 2 s on 4 vCPUs (AMD EPYC).", "phonopy, phonon density of states from given force constants (8 atoms): 3 s on 4 vCPUs (AMD EPYC).", "Together these used 54 vCPU-minutes."]}}